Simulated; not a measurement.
{"material": "In₀.₁₈₇₅Al₀.₃₇₅Ga₀.₄₃₇₅N/GaN on GaN(10−10)", "family": "junctions of wurtzite nitrides and oxides", "design": {"substrate": "GaN", "face": "10-10", "first": "In0.1875Al0.375Ga0.4375N", "second": "GaN"}, "junction": "In₀.₁₈₇₅Al₀.₃₇₅Ga₀.₄₃₇₅N/GaN on GaN(10−10)", "substrate": "GaN", "face": "10-10", "method": "VASP. Each layer is strained to the substrate's lattice and relaxed in r²SCAN+rVV10. Its band edges are HSE06's, plus the shift that spin–orbit coupling gives the valence edge in r²SCAN. A superlattice of the two, relaxed in r²SCAN, lines them up. An alloy's conduction edge is the centre of its lowest unfolded valley.", "check_against_measurements": {"summary": "Against ten measured wurtzite junctions, all with GaN or ZnO as one side, changes in the barrier for holes were worse than predicting none. That comes from ScAlN on GaN, which missed a second-hand value (Jin et al., 2020, as quoted by Lonergan et al., 2026) by 0.79 eV. Our DFT code gives the same barrier within 0.01, and the cause is unchecked. Scandium was left out of these rules after that was seen. The other nine missed by 0.07 on average, where their measured barriers average only 0.11 and none is over 0.25, so they miss the bar too. Of four barriers for electrons, two came out at about half the measured value, and one at over twice it. Larger barriers are unchecked, and the gaps weren't scored.", "properties": {"barrier for electrons": {"bar": "missed, with only four measured junctions against the six needed, which were 0.18 eV off on barriers that average 0.33", "least_change_taken_as_resolved": "0.35 eV"}, "barrier for holes": {"bar": "missed, with an error in a change of 0.25 eV, or 0.09 without one junction with scandium, where predicting no change has 0.17 and the bar is half of that", "least_change_taken_as_resolved": "0.35 eV"}}, "failed": {"barrier for holes, counting one junction with scandium, which was then left out of the family": "an error in a change of 0.25 eV, against a bar of 0.09 and 0.17 for predicting no change"}}, "limits": "The atoms are at rest and the interfaces abrupt. Each layer is taken as coherent and uniform, whether or not it could be grown so. This method's gaps are mostly too small, by up to about 0.3 eV in cubic III–V compounds, 0.5 in cubic II–VI ones and 0.9 in ZnO, so it can close a narrow gap that is really open. An alloy's small cell can split its top valence bands without any strain, which lifts its valence edge. The small cell also mixes the valleys, so the conduction edge can lie 0.3 eV above the cell's lowest level, and is then uncertain by about 0.1. ", "definition": "A barrier is the step in energy that a carrier meets in passing from the first layer into the second, as the mean of the superlattice's two interfaces. For electrons it is the second layer's conduction edge less the first's, and for holes the first layer's valence edge less the second's.", "barriers_eV": {"HSE06": {"electrons": 0.103, "holes": -0.098}, "HSE06 with spin–orbit coupling": {"electrons": 0.103, "holes": -0.1}}, "alignment_as_calculated": "of type II, with electrons in the first layer and holes in the second, whose edges lie 3.12 eV apart, though its smaller barrier is near enough to zero for the method's error to change the type", "first_layer": {"material": "In0.1875Al0.375Ga0.4375N", "cell": "one special quasirandom structure of 32 atoms", "unstrained_a_by_Vegards_law_A": 3.219, "mean_strain_in_plane_percent": -0.78, "strain_along_growth_axis_percent": 0.58, "mean_tensile_stress_in_plane_GPa": -3.3, "mean_bond_lengths_A": {"Al–N": 1.9, "Ga–N": 1.955, "In–N": 2.098}, "band_gap_eV": {"HSE06": 3.219, "HSE06 with spin–orbit coupling": 3.22}, "HSE06_valleys_above_conduction_edge_eV": {"Γ": [0.0], "U": [2.07, 2.13, 2.07], "K": [2.84], "M": [2.89, 3.06, 2.87]}, "r2SCAN_splitting_of_top_two_valence_bands_by_strain_and_the_cells_low_symmetry_eV": 0.111, "structure_before_relaxing": {"cell_A": [[10.362, 0.0, 0.0], [0.0, 6.364, 0.0], [0.0, -3.182, 5.602]], "symbols": ["Ga", "N", "Ga", "N", "Ga", "N", "Ga", "N", "Al", "N", "In", "N", "Al", "N", "Ga", "N", "In", "N", "Al", "N", "Al", "N", "In", "N", "Al", "N", "Ga", "N", "Al", "N", "Ga", "N"], "positions_A": [[1.295, 0.0, 1.867], [3.238, 0.0, 1.867], [3.886, 1.591, 0.934], [0.648, 1.591, 0.934], [1.295, -1.591, 4.668], [3.238, -1.591, 4.668], [3.886, 0.0, 3.734], [0.648, 0.0, 3.734], [1.295, 3.182, 1.867], [3.238, 3.182, 1.867], [3.886, 4.773, 0.934], [0.648, 4.773, 0.934], [1.295, 1.591, 4.668], [3.238, 1.591, 4.668], [3.886, 3.182, 3.734], [0.648, 3.182, 3.734], [6.476, 0.0, 1.867], [8.419, 0.0, 1.867], [9.067, 1.591, 0.934], [5.829, 1.591, 0.934], [6.476, -1.591, 4.668], [8.419, -1.591, 4.668], [9.067, 0.0, 3.734], [5.829, 0.0, 3.734], [6.476, 3.182, 1.867], [8.419, 3.182, 1.867], [9.067, 4.773, 0.934], [5.829, 4.773, 0.934], [6.476, 1.591, 4.668], [8.419, 1.591, 4.668], [9.067, 3.182, 3.734], [5.829, 3.182, 3.734]]}, "structure_after_relaxing": {"cell_A": [[10.362, 0.0, 0.0], [0.0, 6.364, 0.0], [0.0, -3.182, 5.608]], "symbols": ["Ga", "N", "Ga", "N", "Ga", "N", "Ga", "N", "Al", "N", "In", "N", "Al", "N", "Ga", "N", "In", "N", "Al", "N", "Al", "N", "In", "N", "Al", "N", "Ga", "N", "Al", "N", "Ga", "N"], "positions_A": [[1.282, 0.026, 1.853], [3.234, 0.098, 1.926], [3.854, 1.624, 0.941], [0.617, 1.639, 0.916], [1.318, -1.612, 4.677], [3.265, -1.605, 4.683], [3.85, 0.019, 3.756], [0.83, 0.027, 3.754], [1.232, 3.166, 1.878], [3.102, 3.085, 1.952], [3.855, 4.74, 0.923], [0.72, 4.733, 0.885], [1.295, 1.614, 4.648], [3.159, 1.622, 4.565], [3.889, 3.176, 3.715], [0.638, 3.157, 3.712], [6.484, 0.023, 1.879], [8.594, 0.023, 1.751], [9.08, 1.592, 0.913], [5.795, 1.735, 0.868], [6.42, -1.596, 4.701], [8.316, -1.694, 4.793], [9.089, -0.024, 3.774], [5.823, 0.007, 3.889], [6.505, 3.171, 1.863], [8.423, 3.131, 1.858], [9.094, 4.75, 0.907], [5.962, 4.639, 0.862], [6.463, 1.601, 4.682], [8.336, 1.68, 4.731], [9.028, 3.182, 3.75], [5.879, 3.182, 3.715]]}}, "second_layer": {"material": "GaN", "cell": "four atoms", "unstrained_a_by_Vegards_law_A": 3.182, "mean_strain_in_plane_percent": 0.0, "strain_along_growth_axis_percent": -0.0, "mean_tensile_stress_in_plane_GPa": 0.0, "mean_bond_lengths_A": {"Ga–N": 1.947}, "band_gap_eV": {"HSE06": 3.224, "HSE06 with spin–orbit coupling": 3.222}, "HSE06_valleys_above_conduction_edge_eV": {"Γ": [-0.0], "U": [2.18, 2.18, 2.18], "K": [3.11], "M": [3.15, 3.15, 3.15]}, "r2SCAN_splitting_of_top_two_valence_bands_eV": 0.004, "structure_before_relaxing": {"cell_A": [[5.181, 0.0, 0.0], [0.0, 3.182, 0.0], [0.0, -1.591, 2.756]], "symbols": ["Ga", "N", "Ga", "N"], "positions_A": [[1.295, 0.0, 1.837], [3.238, 0.0, 1.837], [3.886, 1.591, 0.919], [0.648, 1.591, 0.919]]}, "structure_after_relaxing": {"cell_A": [[5.181, 0.0, 0.0], [0.0, 3.182, 0.0], [0.0, -1.591, 2.756]], "symbols": ["Ga", "N", "Ga", "N"], "positions_A": [[1.291, 0.0, 1.837], [3.243, 0.0, 1.837], [3.881, 1.591, 0.919], [0.652, 1.591, 0.919]]}}, "superlattice_before_relaxing": {"cell_A": [[10.362, 0.0, 0.0], [0.0, 6.364, 0.0], [0.0, 0.0, 22.238]], "symbols": ["Ga", "N", "Ga", "N", "Ga", "N", "Ga", "N", "Al", "N", "In", "N", "Al", "N", "Ga", "N", "In", "N", "Al", "N", "Al", "N", "In", "N", "Al", "N", "Ga", "N", "Al", "N", "Ga", "N", "Ga", "N", "Ga", "N", "Ga", "N", "Ga", "N", "Al", "N", "In", "N", "Al", "N", "Ga", "N", "In", "N", "Al", "N", "Al", "N", "In", "N", "Al", "N", "Ga", "N", "Al", "N", "Ga", "N", "Ga", "N", "Ga", "N", "Ga", "N", "Ga", "N", "Ga", "N", "Ga", "N", "Ga", "N", "Ga", "N", "Ga", "N", "Ga", "N", "Ga", "N", "Ga", "N", "Ga", "N", "Ga", "N", "Ga", "N", "Ga", "N", "Ga", "N", "Ga", "N", "Ga", "N", "Ga", "N", "Ga", "N", "Ga", "N", "Ga", "N", "Ga", "N", "Ga", "N", "Ga", "N", "Ga", "N", "Ga", "N", "Ga", "N", "Ga", "N", "Ga", "N", "Ga", "N"], "positions_A": [[1.282, 0.026, 1.853], [3.234, 0.098, 1.926], [3.854, 1.624, 0.941], [0.617, 1.639, 0.916], [1.318, 4.752, 4.677], [3.265, 4.759, 4.683], [3.85, 0.019, 3.756], [0.83, 0.027, 3.754], [1.232, 3.166, 1.878], [3.102, 3.085, 1.952], [3.855, 4.74, 0.923], [0.72, 4.733, 0.885], [1.295, 1.614, 4.648], [3.159, 1.622, 4.565], [3.889, 3.176, 3.715], [0.638, 3.157, 3.712], [6.484, 0.023, 1.879], [8.594, 0.023, 1.751], [9.08, 1.592, 0.913], [5.795, 1.735, 0.868], [6.42, 4.768, 4.701], [8.316, 4.67, 4.793], [9.089, 6.34, 3.774], [5.823, 0.007, 3.889], [6.505, 3.171, 1.863], [8.423, 3.131, 1.858], [9.094, 4.75, 0.907], [5.962, 4.639, 0.862], [6.463, 1.601, 4.682], [8.336, 1.68, 4.731], [9.028, 3.182, 3.75], [5.879, 3.182, 3.715], [1.282, 3.208, 7.46], [3.234, 3.28, 7.534], [3.854, 4.806, 6.549], [0.617, 4.821, 6.524], [1.318, 1.57, 10.284], [3.265, 1.577, 10.291], [3.85, 3.201, 9.363], [0.83, 3.209, 9.361], [1.232, 6.348, 7.486], [3.102, 6.267, 7.56], [3.855, 1.558, 6.53], [0.72, 1.551, 6.493], [1.295, 4.796, 10.256], [3.159, 4.804, 10.173], [3.889, 6.358, 9.322], [0.638, 6.339, 9.32], [6.484, 3.205, 7.487], [8.594, 3.205, 7.359], [9.08, 4.774, 6.521], [5.795, 4.917, 6.476], [6.42, 1.586, 10.308], [8.316, 1.488, 10.401], [9.089, 3.158, 9.382], [5.823, 3.189, 9.497], [6.505, 6.353, 7.471], [8.423, 6.313, 7.466], [9.094, 1.568, 6.515], [5.962, 1.457, 6.47], [6.463, 4.783, 10.29], [8.336, 4.862, 10.338], [9.028, 0.0, 9.358], [5.879, 0.0, 9.323], [1.291, 0.0, 13.052], [3.243, -0.0, 13.052], [3.881, 1.591, 12.134], [0.652, 1.591, 12.134], [1.291, 4.773, 15.808], [3.243, 4.773, 15.808], [3.881, 6.364, 14.89], [0.652, 0.0, 14.89], [1.291, 3.182, 18.564], [3.243, 3.182, 18.564], [3.881, 4.773, 17.645], [0.652, 4.773, 17.645], [1.291, 1.591, 21.319], [3.243, 1.591, 21.319], [3.881, 3.182, 20.401], [0.652, 3.182, 20.401], [1.291, 3.182, 13.052], [3.243, 3.182, 13.052], [3.881, 4.773, 12.134], [0.652, 4.773, 12.134], [1.291, 1.591, 15.808], [3.243, 1.591, 15.808], [3.881, 3.182, 14.89], [0.652, 3.182, 14.89], [1.291, 0.0, 18.564], [3.243, -0.0, 18.564], [3.881, 1.591, 17.645], [0.652, 1.591, 17.645], [1.291, 4.773, 21.319], [3.243, 4.773, 21.319], [3.881, 6.364, 20.401], [0.652, -0.0, 20.401], [6.472, 0.0, 13.052], [8.424, -0.0, 13.052], [9.062, 1.591, 12.134], [5.833, 1.591, 12.134], [6.472, 4.773, 15.808], [8.424, 4.773, 15.808], [9.062, 6.364, 14.89], [5.833, 0.0, 14.89], [6.472, 3.182, 18.564], [8.424, 3.182, 18.564], [9.062, 4.773, 17.645], [5.833, 4.773, 17.645], [6.472, 1.591, 21.319], [8.424, 1.591, 21.319], [9.062, 3.182, 20.401], [5.833, 3.182, 20.401], [6.472, 3.182, 13.052], [8.424, 3.182, 13.052], [9.062, 4.773, 12.134], [5.833, 4.773, 12.134], [6.472, 1.591, 15.808], [8.424, 1.591, 15.808], [9.062, 3.182, 14.89], [5.833, 3.182, 14.89], [6.472, 0.0, 18.564], [8.424, -0.0, 18.564], [9.062, 1.591, 17.645], [5.833, 1.591, 17.645], [6.472, 4.773, 21.319], [8.424, 4.773, 21.319], [9.062, 6.364, 20.401], [5.833, -0.0, 20.401]]}, "superlattice_after_relaxing": {"cell_A": [[10.362, 0.0, 0.0], [0.0, 6.364, 0.0], [0.0, 0.0, 22.238]], "symbols": ["Ga", "N", "Ga", "N", "Ga", "N", "Ga", "N", "Al", "N", "In", "N", "Al", "N", "Ga", "N", "In", "N", "Al", "N", "Al", "N", "In", "N", "Al", "N", "Ga", "N", "Al", "N", "Ga", "N", "Ga", "N", "Ga", "N", "Ga", "N", "Ga", "N", "Al", "N", "In", "N", "Al", "N", "Ga", "N", "In", "N", "Al", "N", "Al", "N", "In", "N", "Al", "N", "Ga", "N", "Al", "N", "Ga", "N", "Ga", "N", "Ga", "N", "Ga", "N", "Ga", "N", "Ga", "N", "Ga", "N", "Ga", "N", "Ga", "N", "Ga", "N", "Ga", "N", "Ga", "N", "Ga", "N", "Ga", "N", "Ga", "N", "Ga", "N", "Ga", "N", "Ga", "N", "Ga", "N", "Ga", "N", "Ga", "N", "Ga", "N", "Ga", "N", "Ga", "N", "Ga", "N", "Ga", "N", "Ga", "N", "Ga", "N", "Ga", "N", "Ga", "N", "Ga", "N", "Ga", "N", "Ga", "N"], "positions_A": [[1.296, 0.032, 1.886], [3.25, 0.093, 1.931], [3.852, 1.635, 0.953], [0.633, 1.648, 0.968], [1.322, 4.755, 4.693], [3.271, 4.759, 4.701], [3.862, 0.015, 3.77], [0.827, 0.031, 3.777], [1.249, 3.164, 1.929], [3.117, 3.095, 1.973], [3.857, 4.736, 0.904], [0.72, 4.73, 0.979], [1.303, 1.61, 4.674], [3.17, 1.616, 4.592], [3.899, 3.175, 3.737], [0.649, 3.152, 3.748], [6.477, 0.028, 1.882], [8.587, 0.031, 1.703], [9.104, 1.624, 0.913], [5.791, 1.759, 0.91], [6.43, 4.765, 4.716], [8.327, 4.676, 4.79], [9.082, 6.343, 3.745], [5.835, 0.005, 3.904], [6.518, 3.173, 1.904], [8.429, 3.132, 1.881], [9.106, 4.729, 0.908], [5.966, 4.624, 0.9], [6.47, 1.6, 4.703], [8.344, 1.672, 4.738], [9.04, 3.179, 3.768], [5.886, 3.18, 3.743], [1.285, 3.209, 7.471], [3.241, 3.287, 7.575], [3.863, 4.799, 6.565], [0.619, 4.814, 6.531], [1.321, 1.552, 10.251], [3.265, 1.563, 10.278], [3.849, 3.209, 9.418], [0.839, 3.215, 9.369], [1.235, 6.337, 7.486], [3.103, 6.247, 7.586], [3.855, 1.555, 6.569], [0.728, 1.548, 6.511], [1.317, 4.799, 10.261], [3.202, 4.8, 10.327], [3.885, 6.331, 9.352], [0.643, 6.319, 9.305], [6.486, 3.202, 7.527], [8.598, 3.206, 7.373], [9.082, 4.77, 6.52], [5.803, 4.903, 6.488], [6.417, 1.547, 10.299], [8.301, 1.472, 10.337], [9.092, 3.18, 9.407], [5.82, 3.183, 9.549], [6.507, 6.347, 7.47], [8.423, 6.304, 7.458], [9.098, 1.565, 6.525], [5.963, 1.462, 6.489], [6.421, 4.809, 10.31], [8.296, 4.877, 10.354], [9.029, -0.018, 9.34], [5.864, -0.01, 9.302], [1.276, -0.006, 13.021], [3.227, 0.003, 13.048], [3.881, 1.582, 12.124], [0.634, 1.583, 12.084], [1.287, 4.772, 15.793], [3.239, 4.772, 15.791], [3.873, 6.364, 14.876], [0.649, -0.003, 14.866], [1.289, 3.18, 18.551], [3.239, 3.172, 18.519], [3.877, 4.778, 17.629], [0.652, 4.779, 17.639], [1.286, 1.607, 21.353], [3.241, 1.604, 21.332], [3.878, 3.171, 20.346], [0.647, 3.174, 20.392], [1.276, 3.185, 13.001], [3.233, 3.177, 13.031], [3.874, 4.78, 12.138], [0.651, 4.778, 12.041], [1.285, 1.593, 15.783], [3.236, 1.594, 15.779], [3.876, 3.183, 14.867], [0.647, 3.186, 14.853], [1.289, 0.008, 18.567], [3.243, 0.017, 18.534], [3.88, 1.592, 17.605], [0.649, 1.591, 17.627], [1.261, 4.771, 21.313], [3.189, 4.776, 21.152], [3.882, 6.39, 20.369], [0.646, 0.02, 20.416], [6.466, -0.003, 13.046], [8.417, -0.006, 13.087], [9.036, 1.56, 12.132], [5.833, 1.57, 12.093], [6.468, 4.774, 15.794], [8.421, 4.769, 15.812], [9.061, 6.362, 14.902], [5.825, -0.0, 14.878], [6.471, 3.183, 18.535], [8.421, 3.179, 18.555], [9.061, 4.777, 17.65], [5.831, 4.782, 17.634], [6.473, 1.631, 21.33], [8.439, 1.615, 21.376], [9.065, 3.172, 20.384], [5.833, 3.187, 20.361], [6.461, 3.182, 13.01], [8.42, 3.18, 13.031], [9.049, 4.795, 12.135], [5.824, 4.791, 12.097], [6.47, 1.592, 15.788], [8.421, 1.595, 15.804], [9.056, 3.183, 14.875], [5.831, 3.184, 14.86], [6.47, 0.006, 18.567], [8.423, 0.007, 18.576], [9.06, 1.591, 17.639], [5.832, 1.589, 17.626], [6.512, 4.751, 21.298], [8.461, 4.762, 21.306], [9.059, 6.386, 20.42], [5.845, 0.01, 20.426]]}, "run_times": ["r²SCAN+rVV10 relaxation of a strained layer in VASP, 2 runs (4 to 32 atoms): 87 to 1,412 s each on 16 vCPUs (AMD EPYC, Intel Xeon).", "r²SCAN and HSE06 levels of a strained layer in VASP, 2 runs (4 to 32 atoms): 257 to 2,482 s each on 16 vCPUs (AMD EPYC).", "r²SCAN levels of a strained layer, without and with spin–orbit coupling, in VASP, 2 runs (4 to 32 atoms): 47 to 983 s each on 16 vCPUs (AMD EPYC).", "r²SCAN relaxation of the superlattice in VASP (128 atoms): 2,931 s on 60 vCPUs (Intel Xeon)."]}